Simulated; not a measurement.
{"formula": "Rb2BiCo3F12", "space_group": "C2/m", "property": "magnetic ground state among collinear orders", "method": {"name": "r²SCAN+U (U = 2.3 eV on Co)", "program": "dft", "known_error": "On oxides and halides with a U in our tests, it told rightly whether a magnet has a net moment or is an antiferromagnet in 158 of 184, missed measured ordered moments by 0.3 μB on average, and gave an order to 10 of 11 that really have none. Its competing phases and elements may have used any of our builds. Put on one zero, their energies agreed within 0.13 meV per atom in nine of ten, but about one magnetic run in fifty ended in another state."}, "notes": ["The moments are spins alone, and a site's is that within a sphere whose radius is about 0.4 of its atom's shortest bond.", "A label such as Co1 counts that element's sites, in the structure's order.", "The values with spin–orbit coupling rest on a further run, with no atom moved and the spins started along c. All the others leave it out.", "In our tests on five chlorides and bromides, the gap in r²SCAN with a U was up to 1.5 eV too narrow. We have tested no fluoride, whose gap may be several eV too narrow.", "With a U, an order of the d orbitals can distort a crystal far more than it really does."], "caution": "Some of these results are doubtful; see the notes after them.", "structure": {"cell": {"a": 12.751, "b": 7.448, "c": 7.241, "beta": 123.83}, "sites": [["Rb", "4i", 0.3848, 0, 0.6012], ["Bi", "2a", 0, 0, 0], ["Co", "2c", 0, 0, 0.5], ["Co", "4e", 0.25, 0.25, 0], ["F", "4i", 0.1098, 0, 0.3909], ["F", "4i", 0.3062, 0, 0.1075], ["F", "8j", 0.0899, 0.1856, 0.707], ["F", "8j", 0.1393, 0.2328, 0.1227]], "relaxed_in": "r²SCAN+U (U = 2.3 eV on Co)", "starting_structure": "a calculated one from the Alexandria database"}, "values": {"magnetic_order": "ferrimagnetic", "kind_of_order_is_decided_in_this_method": false, "net_moment_μB_per_formula_unit": 2.0, "magnetisation_T": 0.082, "site_moments_μB": {"Co1": -3.1, "Co2": 2.6, "F3": -0.08, "F2": 0.06, "F1": -0.08}, "with_spin_orbit": {"sizes_of_spin_moments_μB": {"Co": {"from": 2.6, "to": 3.1}}, "net_spin_moment_μB_per_formula_unit": 2.0}, "without_it_on_the_same_k_points": {"sizes_of_spin_moments_μB": {"Co": {"from": 2.6, "to": 3.1}}, "net_spin_moment_μB_per_formula_unit": 2.0}, "list_of_orders": [{"order": "the ground state's order (spins opposed in none of the Co2–Co2 pairs at 3.72 Å, all of the Co1–Co2 pairs at 3.73 Å, all at 6.29 Å and none of the Co2–Co2 pairs at 6.38 Å)", "energy_meV_per_magnetic_atom": -53}, {"order": "spins opposed in none of the Co2–Co2 pairs at 3.72 Å, all of the Co1–Co2 pairs at 3.73 Å, none at 6.29 Å and all of the Co2–Co2 pairs at 6.38 Å", "energy_meV_per_magnetic_atom": -53}, {"order": "spins opposed in all of the Co2–Co2 pairs at 3.72 Å, half of the Co1–Co2 pairs at 3.73 Å, half at 6.29 Å and none of the Co2–Co2 pairs at 6.38 Å", "energy_meV_per_magnetic_atom": -32}, {"order": "parallel spins", "energy_meV_per_magnetic_atom": 0}]}, "ground_state": {"method": "r²SCAN+U", "program": "dft", "energy_above_hull_meV_per_atom": 48}, "notes_on_the_results": {"notes": ["By their coarse meshes of k-points, the list's energies can be several meV off.", "The crystal's relaxation began in space group R-3m with 18 atoms in the primitive cell, and didn't keep that symmetry.", "The magnetic order is undecided, since the lowest states are too close to rank with confidence. One of them has opposed spins and no net moment, and the values are for another. Spins are opposed in all of the Co1–Co2 pairs at 3.73 Å. The pairs that F bridges at over 140° are Co–F–Co at 3.73 Å (145°), all opposed.", "This is the lowest state found from 17 collinear starts. The list's distances and energies, per Co, are from rougher runs with fewer k-points, on one structure close to the final one. With the two compared states relaxed and with the full k-points, this state lies 48 meV per Co below parallel spins. The list leaves out further states, from −32 up.", "The electrons with a U may settle in several states, and this is the lowest that a search found in this cell. The orbitals with a U have less symmetry than the starting structure, and the atoms were free to follow. A run that starts from free atoms' orbitals, with high parallel spins, ends instead in a metal. That lies 8 meV per atom above the lowest state that a search of the orbitals finds, with both on a starting guess that a learned potential had relaxed and DFT hadn't."]}}